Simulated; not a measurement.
{"formula": "AgMnVO4", "space_group": "Pnma", "property": "relaxed structure and formation energy", "method": {"name": "r²SCAN+U (U = 1.7 eV on Mn and 1 eV on V)", "program": "dft", "known_error": "On oxides and halides with a U in our tests, it missed measured formation enthalpies by 0.03 eV per atom and volumes by 1% on average. Its competing phases and elements may have used one too. Put on one zero, their energies agreed within 0.13 meV per atom in nine of ten, but about one magnetic run in fifty ended in another state."}, "notes": ["A learned potential took the relaxation's first steps, and DFT finished it. No distortion of lower symmetry was looked for, except any that an order of spins or orbitals brings, so the crystal may be unstable against one.", "The hull is built from a list of measured and predicted phases of these elements, in the same method. Most of those were relaxed by a learned potential and then loosely by DFT, which in a few left the potential's cell as it was.", "The energies of the metals with a U, and of O₂, F₂ and Cl₂, each have a shift that is fitted to measured formation enthalpies.", "A label such as O1 counts that element's sites, in the structure's order.", "The formation energy is relative to fcc Ag, Mn's fitted energy, V's fitted energy and O₂'s fitted energy.", "Our list of phases has no other structure of this formula, so none was compared.", "Its gap is called direct or indirect in the zone of the magnetic cell, which is twice as large as the crystal's primitive cell and folds its bands.", "In our tests on oxides, the gap in r²SCAN with a U missed measured ones by 0.5 eV on average, and was about as often too wide as too narrow.", "r²SCAN+U can choose the wrong magnetic order, or give one to a crystal that really has none."], "structure": {"cell": {"a": 9.572, "b": 6.827, "c": 5.363}, "sites": [["Ag", "4c", 0.15, 0.25, 0.4983], ["Mn", "4a", 0, 0, 0], ["V", "4c", 0.3219, 0.25, 0.0198], ["O", "4c", 0.1383, 0.25, 0.0575], ["O", "4c", 0.3814, 0.25, 0.713], ["O", "8d", 0.1153, 0.552, 0.6757]], "relaxed_in": "r²SCAN+U (U = 1.7 eV on Mn and 1 eV on V)", "before_relaxation": {"source": "a calculated one from the Materials Project", "space_group": "Pnma", "cell": {"a": 9.764, "b": 6.92, "c": 5.452}, "sites": [["Ag", "4c", 0.1513, 0.25, 0.4994], ["Mn", "4a", 0, 0, 0], ["V", "4c", 0.322, 0.25, 0.0214], ["O", "4c", 0.1385, 0.25, 0.0605], ["O", "4c", 0.3821, 0.25, 0.7142], ["O", "8d", 0.115, 0.5509, 0.6774]]}}, "values": {"formation_energy_eV_per_atom": -1.89, "energy_above_hull_meV_per_atom": 11, "band_gap_eV": 2.2, "gap_is_direct": false, "least_direct_gap_eV": 2.37, "density_g_per_cm3": 5.26, "volume_Å3_per_atom": 12.52, "magnetic_order": "antiferromagnetic", "kind_of_order_is_decided_in_this_method": true, "net_moment_μB_per_formula_unit": 0.0, "dimensions_of_bonding": 3, "is_polar": false, "nearest_neighbours_Å": {"V–O": 1.7, "Mn–O": 2.09, "Ag–O": 2.3}, "neighbours": {"Ag": "10 O (4 at 2.30 to 2.50 and 6 at 3.00 to 3.14 Å) and 2 V at 3.05 and 3.14 Å [2 more O at 3.75 Å]", "Mn": "6 O (2 at 2.09, 2 at 2.18 and 2 at 2.35 Å) [MnO₆ octahedron, uneven bonds, angles 78 to 102°]", "V": "4 O (2 at 1.70, 1 at 1.74 and 1 at 1.77 Å) and 2 Ag at 3.05 and 3.14 Å [VO₄ tetrahedron, angles 105 to 116°]", "O1": "1 V at 1.77 Å, 2 Mn at 2.18 Å and 1 Ag at 2.37 Å", "O2": "1 V at 1.74 Å, 2 Mn at 2.35 Å and 2 Ag at 2.50 and 3.00 Å", "O3": "1 V at 1.70 Å, 1 Mn at 2.09 Å and 1 Ag at 2.30 Å"}, "shortest_distances_of_other_pairs_Å": {"Mn–Mn": 3.41, "Ag–Mn": 3.48, "Mn–V": 3.52}, "lowest_mixture_of_other_formulas": [{"formula": "Mn2V2O7", "space_group": "C2/m", "share_of_atoms": 0.524, "formation_energy_eV_per_atom": -2.33}, {"formula": "AgVO3", "space_group": "Cm", "share_of_atoms": 0.238, "formation_energy_eV_per_atom": -1.739, "structure_is_from": "the Materials Project"}, {"formula": "AgMnO2", "space_group": "C2/m", "share_of_atoms": 0.191, "formation_energy_eV_per_atom": -1.402, "structure_is_from": "the Materials Project"}, {"formula": "Ag", "share_of_atoms": 0.048}], "energy_above_that_mixture_meV_per_atom": 11}, "notes_on_the_results": {"notes": ["Through its 10 O, Ag shares faces with 2 Mn and 2 V, edges with 4 Ag, 4 Mn and 1 V, and corners with 8 Ag and 2 V. Through its 6 O, Mn shares faces with 2 Ag, edges with 4 Ag and 2 Mn, and corners with 6 V. Through its 4 O, V shares faces with 2 Ag, an edge with 1 Ag, and corners with 2 Ag and 6 Mn.", "The relaxed crystal is itself among the listed phases, one from the Materials Project, and the Materials Project or the COD lists a sample in its space group.", "Occupations of the d shells' natural orbitals, out of 1 for each spin, with U = 1.7 eV on Mn and 1 eV on V: Mn, majority 1.00, 0.99 × 2, 0.98, 0.96 and minority 0.10, 0.07, 0.03 × 2, 0.02; V, 0.36, 0.34 × 2, 0.30 × 2 in both spins."]}, "run_times": {"relaxation_and_ground_state": ["The learned potential PET-OMat, first guess at the structure, which DFT may not use (28 atoms): 8 s on 4 vCPUs (Intel Xeon).", "r²SCAN+U single point, 3 runs (28 atoms, spin-polarised): from 25 s (36 k-points, light settings) to 33 s (36 k-points) on 4 vCPUs (AMD EPYC), summing to 86 s.", "r²SCAN+U single point, 18 runs (spin-polarised): from 8 s (28 atoms, 36 k-points, light settings) to 83 s (56 atoms, 60 k-points) on 16 vCPUs (AMD EPYC), summing to 8.6 min.", "r²SCAN+U relaxation (28 atoms, 36 k-points, spin-polarised, 6 steps): 20 s on 16 vCPUs (AMD EPYC).", "r²SCAN+U single point with band energies, 2 runs (56 atoms, 60 k-points, spin-polarised): 2.5 min (bands at 22 k-points) and 2.7 min (bands at 41 k-points) on 16 vCPUs (AMD EPYC).", "Together these used 3.9 vCPU-hours."]}}